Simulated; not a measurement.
{"subject": "Segregation of Sn in place of Al to the Σ5 (310)[001] symmetric tilt boundary of CuAl2 (θ phase)", "series": ["Guests in place of Al at the Σ5 (310)[001] symmetric tilt boundary of CuAl2 (θ phase), in which the guest changes", "Sn in place of Al at the grain boundaries of CuAl2 (θ phase), in which the boundary changes"], "method": "Plane-wave PAW r²SCAN, at a cutoff of 450 eV, with no spin–orbit coupling, zero-point energy or entropy. The periodic cell has 168 sites and one guest for every 0.91 nm² of the boundary, 9.6 Å from its images. Its size is fixed, and its second boundary, whose atoms are held, is 13.4 Å away. The learned potential PET-MAD proposed forms at the boundary from 66 starts. r²SCAN relaxed 7 of those forms, mostly the likeliest to be lowest. The perfect crystal, in a cell of 96 sites, was searched likewise. Throughout, the perfect crystal included, the guest replaces one Al atom. It may prefer another sort of site, which isn't compared here. A guest beside a vacancy wasn't tried, and a large one may lie lower there. Relaxations ran to 0.015 eV/Å, looser than the program's default, on 4 k-points with a Gaussian smearing of 0.25 eV. Each energy is a single point on 23 k-points, at a smearing of 0.15 eV, with a search for lower electronic states, extrapolated to no smearing. In those the program solves a few k-points and interpolates to the rest, which isn't its default, and the search's trials take a coarser mesh. The other cells' meshes are about as dense. The other methods are such single points on r²SCAN's lowest structures, scaled to their own volume of CuAl2: PBEsol (360 eV, lengths × 1.0011) and RPBE (360 eV, lengths × 1.0199). Neighbours are an element's atoms up to 1.25 times as far as its nearest. A segregation energy is a form's energy less that of the guest's lowest form in the perfect crystal, so a negative one means that the boundary binds it. Whether the guest would dissolve or precipitate isn't tested.", "known_errors": "In our tests on 6 cases in conducting compounds, twice the area moved the lowest segregation energy by 0.03 eV on average (3% of the mean size, and at most 0.05 eV), and the change in the work of separation by 0.02 eV on average (2% of the mean size, and at most 0.03 eV). Harder searches on other potentials found a form over 0.05 eV lower, in the bulk or at the boundary, in 1 of 20 random cases, and on the faces in 1 of 20. The wider cells were of NiAl, RuAl and TiN, the searches were in those, ZrN and TaN, and neither had a silicide or an antisite.", "lab_check": "Too few measurements could be compared to pass or fail our segregation energies in conducting compounds. Against the only one, a loosely measured free energy in NiAl, r²SCAN bound the guest too strongly, by 438% of the measured size.", "clean_boundary": {"method": "r²SCAN", "crystal": "θ phase", "sigma": 5, "disorientation_deg": 36.87, "energy_J_m2": 0.273, "excess_volume_A": 0.07, "work_of_separation_J_m2": 2.49, "roomiest_hole_radius_A": 1.96, "roomiest_hole_radius_in_the_bulk_A": 1.85, "repeat_in_coincidence_cells": 1, "found_by": "A search of 829 trials on interatomic potentials, ranked by the learned PET-MAD, varied the grains' slide, the boundary's number of atoms and its repeat, at the crystal's composition. r²SCAN relaxed the lowest candidates, and this is the lowest of those that ended soundly, or the simplest that ties with it."}, "in_the_perfect_crystal": [{"form": "in place of Al", "r²SCAN": {"site_without_the_guest": {"neighbours": "4 Cu at a mean 2.56 Å and 11 Al at a mean 3.04 Å", "Voronoi_volume_A3": 15.6}, "guest_to_neighbours_A": {"Cu": [2.65, 2.65, 2.65, 2.65], "Al": [2.74, 2.98, 2.98, 3.08, 3.08, 3.08, 3.08, 3.21, 3.22, 3.33, 3.33]}, "guest_Voronoi_volume_A3": 16.8, "largest_move_of_the_host_A": 0.17, "guest_Bader_charge_e": -0.36}}], "at_the_boundary": [{"form": "in place of Al, on the plane (the roomiest site)", "such_places_per_nm2": 2.2, "r²SCAN": {"site_without_the_guest": {"neighbours": "7 Al at a mean 2.88 Å and 4 Cu at a mean 2.83 Å", "Voronoi_volume_A3": 17.2}, "guest_to_neighbours_A": {"Al": [2.78, 2.8, 2.94, 2.94, 3.04, 3.13, 3.16, 3.29, 3.29, 3.45, 3.45], "Cu": [2.89, 2.89, 2.94, 2.94]}, "guest_Voronoi_volume_A3": 18.6, "largest_move_of_the_host_A": 0.33, "guest_Bader_charge_e": -0.42, "segregation_energy_eV": -0.27}}, {"form": "in place of Al, on the plane", "such_places_per_nm2": 2.2, "r²SCAN": {"site_without_the_guest": {"neighbours": "6 Cu at a mean 2.66 Å and 11 Al at a mean 3.20 Å", "Voronoi_volume_A3": 16.2}, "guest_to_neighbours_A": {"Cu": [2.66, 2.67, 2.72, 2.72, 2.72, 2.73], "Al": [3.11, 3.11, 3.11, 3.11, 3.11, 3.11, 3.14, 3.49, 3.49, 3.56, 3.56]}, "guest_Voronoi_volume_A3": 17.3, "largest_move_of_the_host_A": 0.15, "guest_Bader_charge_e": 0.11, "segregation_energy_eV": -0.13}}, {"form": "in place of Al, 1.6 Å from the plane", "such_places_per_nm2": 4.39, "r²SCAN": {"site_without_the_guest": {"neighbours": "4 Cu at a mean 2.53 Å and 11 Al at a mean 3.10 Å", "Voronoi_volume_A3": 16.0}, "guest_to_neighbours_A": {"Cu": [2.62, 2.63, 2.63, 2.63], "Al": [2.79, 3.09, 3.09, 3.1, 3.11, 3.13, 3.14, 3.25, 3.3, 3.37, 3.43]}, "guest_Voronoi_volume_A3": 17.4, "largest_move_of_the_host_A": 0.17, "guest_Bader_charge_e": -0.24, "segregation_energy_eV": -0.08}}, {"form": "in place of Al, 2.2 Å from the plane", "such_places_per_nm2": 4.39, "r²SCAN": {"site_without_the_guest": {"neighbours": "4 Cu at a mean 2.56 Å and 10 Al at a mean 3.02 Å", "Voronoi_volume_A3": 15.7}, "guest_to_neighbours_A": {"Cu": [2.65, 2.65, 2.68, 2.68], "Al": [2.74, 3.04, 3.04, 3.08, 3.08, 3.08, 3.09, 3.14, 3.25]}, "guest_Voronoi_volume_A3": 17.2, "largest_move_of_the_host_A": 0.21, "guest_Bader_charge_e": -0.31, "segregation_energy_eV": -0.02}}, {"form": "in place of Al, 1.5 Å from the plane", "such_places_per_nm2": 4.39, "r²SCAN": {"site_without_the_guest": {"neighbours": "4 Cu at a mean 2.59 Å and 11 Al at a mean 3.04 Å", "Voronoi_volume_A3": 15.9}, "guest_to_neighbours_A": {"Cu": [2.68, 2.68, 2.72, 2.72], "Al": [2.9, 2.93, 2.94, 3.03, 3.04, 3.09, 3.11, 3.11, 3.25, 3.41, 3.42]}, "guest_Voronoi_volume_A3": 17.4, "largest_move_of_the_host_A": 0.36, "guest_Bader_charge_e": -0.26, "segregation_energy_eV": 0.0}}, {"form": "in place of Al, on the plane", "such_places_per_nm2": 2.2, "r²SCAN": {"site_without_the_guest": {"neighbours": "2 Cu at a mean 2.54 Å and 11 Al at a mean 2.90 Å", "Voronoi_volume_A3": 15.5}, "guest_to_neighbours_A": {"Cu": [2.68, 2.69], "Al": [2.75, 2.75, 2.98, 2.98, 2.98, 2.98, 3.07, 3.09, 3.1, 3.11, 3.12]}, "guest_Voronoi_volume_A3": 17.3, "largest_move_of_the_host_A": 0.2, "guest_Bader_charge_e": -0.87, "segregation_energy_eV": 0.05}}, {"form": "in place of Al, on the plane (the tightest site)", "such_places_per_nm2": 2.2, "r²SCAN": {"site_without_the_guest": {"neighbours": "4 Cu at a mean 2.38 Å and 9 Al at a mean 2.93 Å", "Voronoi_volume_A3": 13.7}, "guest_off_that_site_A": 0.36, "guest_to_neighbours_A": {"Cu": [2.55, 2.55, 2.55, 2.55], "Al": [2.78, 2.79, 2.8, 2.85, 2.85, 3.24, 3.26]}, "guest_Voronoi_volume_A3": 15.8, "largest_move_of_the_host_A": 0.47, "guest_Bader_charge_e": -0.63, "segregation_energy_eV": 0.64}}], "lowest_form": {"segregation_energy_eV": {"r²SCAN": -0.27, "PBEsol": -0.25, "RPBE": -0.26}, "agreement": "The methods agree on the sign. In r²SCAN, PBEsol and RPBE the boundary binds the guest. They span 0.02 eV, or 7% of the largest."}, "cohesion": {"method": "The cell is parted at a cut whose work is within 3% of the least that was found for the clean boundary, by 13 Å of vacuum, with a dipole correction, and relaxed. The change in the work of separation is the guest's energy on the faces less that in its lowest form at the boundary (Rice and Wang's measure), so a positive one strengthens it and a negative one embrittles it. This is ideal brittle parting, with no plasticity, and it matters only as far as the guest gathers there. r²SCAN relaxed 5 of the potential's forms on the faces.", "lab_check": "Too few measurements could be compared to pass or fail our changes to cohesion in conducting compounds. r²SCAN had the right sign for 0 of 2 guests that mechanical tests find to strengthen NiAl's boundaries, or for 2 of 2 with the guest left where the cut finds it. No other compound was checked.", "with_the_guest_in_its_lowest_form_on_or_just_under_either_face": {"form": "in place of Al, 0.4 Å beyond the outermost plane of a face that ends in Al and Cu", "r²SCAN": {"site_without_the_guest": {"neighbours": "2 Cu at a mean 2.58 Å and 4 Al at a mean 2.70 Å"}, "guest_off_that_site_A": 0.62, "guest_to_neighbours_A": {"Cu": [2.84, 2.84], "Al": [2.87, 2.87, 3.13, 3.28, 3.3, 3.4, 3.51]}, "largest_move_of_the_host_A": 0.11, "guest_Bader_charge_e": -0.25, "change_in_work_function_eV": 0.01, "segregation_energy_eV": -1.16}, "change_in_work_of_separation_eV_per_guest": {"r²SCAN": -0.9, "PBEsol": -0.79, "RPBE": -0.8}, "at_this_coverage": {"r²SCAN": {"J_m2": -0.16, "percent_of_the_clean_work": -6.4}}, "agreement": "The methods agree on the sign. In r²SCAN, PBEsol and RPBE it lowers the work of separation of the boundary. They span 0.11 eV, or 12% of the largest."}, "with_the_guest_left_where_that_cut_finds_it": {"form": "1.3 Å beyond the outermost plane of a face that ends in Al and Cu, with one Al site left empty on the other face", "r²SCAN": {"site_without_the_guest": {"neighbours": "2 Cu at a mean 2.57 Å and 8 Al at a mean 2.93 Å"}, "guest_to_neighbours_A": {"Cu": [2.64, 2.65], "Al": [2.84, 3.05, 3.07, 3.24]}, "largest_move_of_the_host_A": 0.4, "guest_Bader_charge_e": -0.15, "change_in_work_function_eV": -0.07, "segregation_energy_eV": -0.92}, "change_in_work_of_separation_eV_per_guest": {"r²SCAN": -0.66, "PBEsol": -0.43, "RPBE": -0.45}, "at_this_coverage": {"r²SCAN": {"J_m2": -0.12, "percent_of_the_clean_work": -4.7}}, "agreement": "The methods agree on the sign. In r²SCAN, PBEsol and RPBE it lowers the work of this parting, which isn't the easiest. They span 0.23 eV, or 35% of the largest."}}, "structure": {"about": "The lowest form at the boundary, relaxed in r²SCAN, in Å, from the guest outwards. The boundary is normal to z.", "cell": [[9.599, 0.0, 0.0], [-2.4, 9.489, 0.0], [0.0, 0.0, 26.702]], "atoms": "Sn 0.00 0.00 0.00; Al 2.54 1.15 0.00; Al -2.32 1.56 0.00; Cu -1.08 1.74 -2.04; Cu -1.08 1.74 2.04; Cu 1.28 1.73 2.00; Al 0.09 -2.47 -1.59; Al 0.09 -2.48 1.58; Cu 1.28 1.73 -2.00; Al -2.37 -1.91 0.00; Al 0.12 3.13 0.00; Al 2.57 -1.84 0.00; Al -2.34 -0.49 2.26; Al -2.33 -0.49 -2.26; Al 2.52 -0.49 2.30; Al 2.52 -0.50 -2.31; Al 0.09 0.16 3.64; Al 0.10 0.16 -3.64; Cu -1.11 -4.10 0.00; Cu 1.30 -4.06 0.00; Cu -3.53 1.71 -2.02; Cu -3.54 1.71 2.02; Cu -1.11 -2.10 3.79; Cu -1.10 -2.10 -3.80; Cu 1.29 -2.10 3.80; Cu 1.30 -2.11 -3.80; Cu 3.72 1.72 1.99; Cu 3.72 1.71 -2.00; Al -4.58 0.08 0.00; Al -2.31 3.93 1.67; Al -2.30 3.93 -1.67; Al 0.11 3.35 3.54; Al 0.11 3.35 -3.55; Al 2.50 3.91 1.66; Al 2.50 3.91 -1.66; Al -2.33 -3.78 2.26; Al -2.33 -3.78 -2.27; Al 2.52 -3.77 2.25; Al 2.52 -3.77 -2.26; Al -2.31 1.96 4.25; Al -2.30 1.96 -4.25; Al 2.50 1.96 4.23; Al 2.50 1.96 -4.24; Cu -3.51 -4.12 0.00; Cu 3.70 -4.08 0.00; Cu -3.51 -2.11 3.81; Cu -3.50 -2.11 -3.81; Al -4.74 3.07 -0.01; Al 4.90 -2.36 1.54; Al 4.91 -2.35 -1.54; Cu 3.71 -2.11 3.81; Cu 3.71 -2.11 -3.81; Al -2.29 -0.48 5.39; Al -2.29 -0.48 -5.40; Al -4.70 0.16 -3.65; Al -4.71 0.16 3.64; Al 2.51 -0.48 5.39; Al 2.51 -0.48 -5.40; Al 0.10 -4.33 4.11; Al 0.10 -4.34 -4.11; Al 0.11 1.38 6.01; Al 0.11 1.38 -6.02; Al 0.10 -1.83 6.06; Al 0.11 -1.83 -6.06; Al -4.70 3.34 -3.54; Al -4.71 3.34 3.54; Cu -1.10 3.63 5.75; Cu -1.09 3.63 -5.75; Cu 1.31 3.63 5.75; Cu 1.31 3.63 -5.76; Al -2.30 -3.63 5.48; Al -2.30 -3.63 -5.48; Al 2.50 -3.63 5.47; Al 2.50 -3.63 -5.48; Cu -3.50 3.63 5.75; Cu -3.49 3.63 -5.76; Cu -1.08 -0.20 7.62; Cu -1.08 -0.20 -7.63; Al 4.90 -4.34 4.10; Al 4.90 -4.34 -4.10; Cu 1.32 -0.20 7.62; Cu 3.70 3.62 5.75; Cu 1.32 -0.20 -7.63; Cu 3.70 3.62 -5.76; Al -4.69 1.38 6.02; Al -4.69 1.38 -6.02; Al -2.29 2.05 7.36; Al -2.29 2.05 -7.36; Al 4.91 -1.83 6.07; Al 4.91 -1.83 -6.07; Al 2.51 2.04 7.36; Al 2.51 2.05 -7.36; Cu -3.48 -0.20 7.62; Cu -3.48 -0.20 -7.63; Al 0.11 -4.23 7.30; Al 0.12 -4.23 -7.31; Cu 3.72 -0.20 7.62; Cu 3.72 -0.20 -7.63; Al -2.28 -2.43 7.89; Al -2.28 -2.43 -7.90; Al 2.52 -2.43 7.89; Al 2.52 -2.43 -7.90; Al 0.11 3.91 7.98; Al 0.11 3.91 -7.99; Al 0.13 1.47 9.13; Al 0.13 1.47 -9.14; Al 0.12 -1.72 9.27; Al 0.13 -1.72 -9.28; Al 4.91 -4.23 7.31; Al 4.91 -4.23 -7.31; Al -4.69 3.91 7.98; Al -4.68 3.91 -7.99; Al -2.28 0.09 9.83; Al -2.28 0.09 -9.84; Al 2.52 0.09 9.83; Al 2.52 0.09 -9.84; Al -4.67 1.47 9.13; Al -4.67 1.47 -9.14; Cu -1.07 -3.95 9.56; Cu -1.07 -3.95 -9.57; Cu 1.32 -3.95 9.56; Cu 1.32 -3.95 -9.57; Al -2.27 3.28 9.73; Al -2.27 3.28 -9.74; Al 2.53 3.28 9.73; Al 2.53 3.28 -9.74; Al 4.92 -1.72 9.27; Al 4.93 -1.72 -9.28; Cu -3.48 -3.95 9.56; Cu -3.48 -3.95 -9.57; Cu 3.73 -3.95 9.56; Cu 3.73 -3.95 -9.57; Cu -1.10 1.72 11.36; Cu -1.10 1.72 -11.37; Al -2.27 -2.30 11.10; Cu 1.36 1.72 11.36; Al -2.27 -2.30 -11.11; Cu 1.36 1.72 -11.37; Al 2.53 -2.30 11.10; Al 2.53 -2.30 -11.11; Al 0.13 -0.47 11.71; Al 0.13 -0.47 -11.71; Al 0.13 3.92 11.08; Al 0.13 3.92 -11.08; Cu -3.45 1.72 11.36; Cu -3.45 1.72 -11.37; Cu 3.70 1.72 11.36; Cu 3.70 1.72 -11.37; Al 0.13 -3.71 11.83; Al 0.13 -3.71 -11.84; Al -4.67 -0.47 11.71; Al -4.67 -0.47 -11.71; Al -4.67 3.92 11.08; Al -4.67 3.92 -11.08; Al 4.93 -3.71 11.83; Al 4.93 -3.71 -11.84; Al 0.13 2.20 13.35; Cu -1.07 -1.97 13.35; Al -2.27 0.37 13.35; Cu 1.33 -1.97 13.35; Al 2.53 0.37 13.35; Cu -3.47 -1.97 13.35; Al -2.27 3.36 13.35; Al 2.53 3.36 13.35; Cu 3.72 -1.97 13.35; Al -2.27 -4.21 13.35; Al 2.53 -4.21 13.35; Al -4.67 2.20 13.35"}, "run_times": ["relaxations with the learned potential PET-MAD, which propose the guest's sites, 3 runs (96 to 168 atoms): 87 to 381 s each on 16 vCPUs (AMD EPYC, Intel Xeon).", "r²SCAN relaxation, 21 runs (96 to 168 atoms): 84 to 1,355 s each on 8 vCPUs (AMD EPYC, AMD EPYC 9755, Intel Xeon).", "r²SCAN single point, with a search for lower electronic states, in the DFT code, 2 runs (96 atoms): 308 to 375 s each on 8 vCPUs (AMD EPYC).", "PBEsol stresses of the perfect crystal, for its lattice, in the DFT code (6 atoms): 51 s on 16 vCPUs (AMD EPYC).", "PBEsol single point, with a search for lower electronic states, in the DFT code, 2 runs (96 atoms): 158 to 229 s each on 8 vCPUs (AMD EPYC, Intel Xeon).", "RPBE stresses of the perfect crystal, for its lattice, in the DFT code (6 atoms): 49 s on 16 vCPUs (AMD EPYC).", "RPBE single point, with a search for lower electronic states, in the DFT code, 2 runs (96 atoms): 138 to 147 s each on 8 vCPUs (AMD EPYC).", "r²SCAN single point, with a search for lower electronic states, in the DFT code, 9 runs (168 atoms): 498 to 1,199 s each on 16 vCPUs (AMD EPYC, Intel Xeon).", "PBEsol single point, with a search for lower electronic states, in the DFT code, 3 runs (168 atoms): 178 to 584 s each on 16 vCPUs (AMD EPYC, AMD EPYC 9R45).", "RPBE single point, with a search for lower electronic states, in the DFT code, 3 runs (168 atoms): 336 to 494 s each on 16 vCPUs (AMD EPYC, Intel Xeon, Intel Xeon 6975P-C).", "r²SCAN single point, with a search for lower electronic states, in the DFT code, 3 runs (168 atoms): 42 to 48 s each on one H100.", "PBEsol single point, with a search for lower electronic states, in the DFT code, 2 runs (168 atoms): 22 to 24 s each on one H100.", "RPBE single point, with a search for lower electronic states, in the DFT code, 2 runs (168 atoms): 24 s each on one H100."]}